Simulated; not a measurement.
{"formula": "CuMnSbO6", "space_group": "P4_2nm", "property": "surface energy and band edges", "of": {"face": "(1 1 0)", "termination": "3 O, with Cu2Mn2Sb2O6 at 1.24 Å beneath it as cut"}, "method": {"name": "r²SCAN+U (U = 1.7 eV on Mn) on a slab", "program": "dft", "known_error": "Magnets with a gap are untested, and on ten faces of other crystals ionisation energies were on average 0.8 eV too low in r²SCAN and 0.4 eV off in HSE06, and up to 1.7 and 1.1 too low. No slab in those tests had a U."}, "notes": ["The slab was started in the crystal's magnetic order, and no other was tried at the face.", "The band edges are the crystal's own, and leave out the face's states in the gap.", "The moments are sizes, for each element's outermost atoms, however deep those lie. Each is within a sphere whose radius is about 0.4 of its atom's shortest bond, so a change in that bond at the face changes the value by that alone.", "With a U, the d or f electrons at a face may have several states, and no other was sought.", "The slab is bare and stoichiometric. A learned potential (PET-OMat) chose its cut and starting positions, from which r²SCAN+U relaxed it, with its middle held. A reconstruction may have been missed.", "The values leave out spin–orbit coupling.", "The remaining notes are on the crystal's structure and ground state.", "r²SCAN binds monovalent Cu in oxides too weakly against divalent Cu and the metal, by about 0.1 eV for each Cu atom in our test against measurement. So it makes Cu₂O unstable against CuO and Cu, though the real one is stable.", "r²SCAN+U can choose the wrong magnetic order, or give one to a crystal that really has none."], "caution": "The crystal's structure or ground state is in some doubt; see the notes after the results.", "values": {"surface_energy_J_per_m2": 1.16, "ionisation_energy_eV": 7.38, "electron_affinity_eV": 6.77, "gap_at_face_eV": 0.14, "empty_surface_states_below_conduction_bottom_eV": 0.47, "tensile_surface_stress_averaged_over_directions_N_per_m": 2.2, "outer_atoms_move_out_from_slab_middle_A": {"O": {"least": -0.06, "greatest": 0.09}}, "moment_within_spheres_of_topmost_atoms_μB": {"Cu": {"least": 0.02, "greatest": 0.38}, "Mn": {"least": 2.49, "greatest": 3.34}}, "their_moment_within_spheres_in_the_crystal_μB": {"Cu": 1.03, "Mn": 2.59}}, "structure": {"cell": {"a": 4.517, "c": 8.99}, "sites": [["Cu", "2a", 0, 0, 0], ["Mn", "2a", 0, 0, 0.3321], ["Sb", "2a", 0, 0, 0.6675], ["O", "4c", 0.1892, 0.1892, 0.1715], ["O", "4c", 0.1921, 0.1921, 0.4951], ["O", "4c", 0.2012, 0.2012, 0.8336]], "relaxed_in": "r²SCAN+U (U = 1.7 eV on Mn)", "starting_structure": "a calculated one from the Alexandria database", "slab": {"atoms": 216, "thickness_A": 19.2, "surface_cell": {"a": 11.02, "b": 11.03, "gamma": 70.8}}}, "ground_state": {"method": "r²SCAN+U", "program": "dft", "energy_above_hull_meV_per_atom": 22, "magnetic_order": "antiferromagnetic"}, "notes_on_the_results": {"notes": ["HSE06 wasn't run on this slab, and so gives no band edges, but it gives the crystal a gap of 1.80 eV.", "The cut breaks 3.5 Cu–O (1.97 Å), 3.5 Mn–O (1.90 to 1.91 Å) and 3.5 Sb–O (1.99 Å) bonds per nm², for the two new faces together.", "The remaining notes are on the crystal's structure and ground state.", "In its magnetic order, a distortion shifts atoms by up to 0.02 Å, which is averaged out in the structure that is given.", "The crystal has moments on Cu, which has no U, and in our tests on such compounds the gap in r²SCAN+U was typically a third of HSE06's."]}, "run_times": {"this_property": ["The learned potential PET-OMat, first guess at the structure, which DFT may not use (36 atoms): 11 s on 4 vCPUs (AMD EPYC).", "The learned potential PET-OMat, screening and relaxations of candidate slabs, 5 runs: from 12 s (at most 96 atoms) to 11 min (at most 200 atoms, 10 faces) on 16 vCPUs (AMD EPYC), summing to 20 min.", "r²SCAN+U relaxation in a fixed cell, 9 runs (spin-polarised, cell with vacuum): from 5.6 min (108 atoms, 9 k-points, 6 steps) to 24 min (108 atoms, 32 k-points, 6 steps) on 16 vCPUs (Intel Xeon), summing to 1.8 h.", "r²SCAN+U single point, 15 runs (spin-polarised): from 39 s (108 atoms, 4 k-points, cell with vacuum) to 37 min (216 atoms, 9 k-points, cell with vacuum) on 16 vCPUs, summing to 1.9 h.", "r²SCAN+U single point, 2 runs (108 atoms, 72 k-points, spin-polarised, cell with vacuum): 15 to 16 min each on 32 vCPUs (Intel Xeon).", "r²SCAN+U single point with band energies, 5 runs (spin-polarised): from 15 s (36 atoms, 60 k-points, bands at 1 k-point) to 44 min (216 atoms, 9 k-points, bands at 14 k-points, cell with vacuum) on 16 vCPUs, summing to 1.8 h.", "HSE06 single point with band energies (36 atoms, 30 k-points, bands at 3 k-points, spin-polarised): 99 s on 32 vCPUs (Intel Xeon).", "HSE06 single point, 3 runs (spin-polarised, cell with vacuum): from 19 min (108 atoms, 4 k-points) to 33 min (72 atoms, 10 k-points) on 16 vCPUs (Intel Xeon), summing to 78 min.", "Together these used 130 vCPU-hours.", "These runs were for 4 cuts of its faces together."]}}